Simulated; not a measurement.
{"material": "amorphous SiO₂/largely crystalline HfO₂ with an oxide layer of 75% Zr and 25% Ca", "family": "dipole layers between amorphous silica and largely crystalline hafnia", "design": {"dopant": "Zr", "codopant": "Ca", "share": 25}, "added_cations_1e14_per_cm2": {"Ca": 1.81, "Zr": 5.44}, "method": "Learned potentials made this structure. NEP89 quenched the two films, and PET-MAD relaxed them, and then, with every mass set to 25 u, melted the middle of the stack at 5000 K, held it at 3200 K for 4.5 ps, cooled it to 1400 K in 9 ps and then to 100 K, and relaxed it. r²SCAN at 500 eV (PAW, Γ point, dipole correction) then relaxed it for up to 12 steps, towards 0.12 eV/Å. Atoms tagged 0 stayed where the potentials put them, and those tagged 2 moved as one body. The undoped stacks' and crystalline oxides' values were calculated beforehand in the DFT code, with the same PAW files. A threshold shift is the vacuum step of a blank, which is the same stack with a layer of HfO₂, less this stack's.", "check_against_measurements": "This method missed its check: for six elements, differences between mean shifts were 0.32 V off, where 0.25 was allowed and predicting no change gives 0.44. That supports a large change's direction, and not its size. The other quantities are unchecked. No measured shift was compared for Ca. No measured shift was compared for Zr.", "limits": "There is no silicon channel, gate metal or fixed charge, and the layer was put at the interface by hand. The potentials have no explicit long-range electrostatics. PET-MAD's energies favour large dipoles more than r²SCAN's do, so it probably exaggerates differences between layers. The slab's free faces can set its gap. The melt's height is fixed by an assumed volume for each oxide, which the added thickness mostly repeats.", "note": "This is one small glass. Its step scatters from glass to glass by 0.6 to 1.2 V, depending on the layer, so only the mean of many is a prediction. A state's shares are as the DFT code divides it among the atoms, and another division would give other shares.", "zero_of_the_shifts": "The blank only adds HfO₂ to HfO₂, which should shift nothing, yet its vacuum step lies 0.26 ± 0.05 V from that of the stack with no layer, for an unknown cause. So the zero of these shifts is unsure by about that much, and those from the blank were mostly more negative than the measured ones.", "threshold_shift_of_all_cells_V": {"mean": -0.308, "standard_error": 0.065, "cells": 126, "mean_from_the_stack_with_no_layer": -0.053}, "r2SCAN": {"vacuum_step_hafnia_less_silica_eV": -0.868, "slab_gap_eV": 3.82, "highest_filled_state_shares": {"O": 0.96, "Si": 0.03, "Hf": 0.01, "Ca": 0.01, "Zr": 0.0}, "lowest_empty_state_shares": {"O": 0.31, "Si": 0.01, "Hf": 0.06, "Ca": 0.0, "Zr": 0.62}, "threshold_shift_V": -0.101, "largest_force_left_eV_per_angstrom": 1.199, "dopants": {"Ca": {"effective_coordination_number": 5.07, "oxygen_bond_angstrom": 2.416, "share_of_its_oxygens_on_Si": 0.55, "share_of_its_oxygens_on_Hf": 0.55}, "Zr": {"effective_coordination_number": 5.31, "oxygen_bond_angstrom": 2.083, "share_of_its_oxygens_on_Si": 0.44, "share_of_its_oxygens_on_Hf": 0.48}}, "Si_O_Si_bridges": 40, "oxygens_on_one_Si": 16, "O_O_bonds": 0}, "structure_from_the_learned_potentials": {"cell_angstrom": [10.5, 10.5, 29.0], "elements": "O O O Si O O Si O O Si Si Si O O Si Si O Si O Si O Si Si Si O O Si O Si O O O Si Si O O Si O O Si O O Si O O O O O O O O O O Si O Si Si O O Si O O O O O O O O Si O O O O Hf Hf O O O O O O O O Hf Hf O O Hf O O O Hf O O O O Hf Hf O O O O Hf O Hf O O O Hf O Hf Hf O O O O O Hf Hf Hf O O O Hf Hf O O Hf O Hf O O O Hf O Hf O O O O Hf O Hf O O O O Ca O Zr O O O O Ca O Zr Zr O O O Zr Zr O O Zr", "tags": "0110111100111100010000100000110111010111101111010000110011100111100010102121122122212112121111111122221112222122121112211221221112222211211222111111111111111111111111", "positions_angstrom": [[9.99, 1.163, 5.368], [6.54, 8.345, 12.771], [6.485, 0.278, 15.854], [6.334, 0.602, 7.158], [10.19, 8.514, 9.37], [2.172, 2.316, 12.252], [2.058, 2.061, 13.876], [1.199, 7.318, 11.831], [8.33, 4.993, 7.861], [7.31, 4.896, 9.125], [1.552, 3.471, 11.328], [5.902, 7.702, 9.735], [6.649, 8.949, 10.437], [0.437, 2.757, 10.305], [10.016, 8.405, 7.749], [2.273, 7.023, 6.978], [2.165, 5.665, 6.08], [0.541, 7.617, 15.639], [5.89, 4.426, 8.444], [10.462, 2.546, 6.157], [2.137, 4.033, 8.15], [7.879, 7.685, 5.935], [7.22, 1.025, 14.62], [8.198, 4.75, 6.244], [9.816, 9.944, 7.248], [5.176, 10.099, 6.606], [4.969, 8.501, 6.828], [7.59, 0.715, 6.14], [7.264, 9.645, 11.914], [7.618, 4.382, 10.61], [8.616, 7.689, 7.372], [7.294, 0.041, 13.354], [9.953, 2.093, 9.238], [0.388, 6.01, 11.425], [2.608, 6.528, 8.503], [8.314, 2.35, 9.173], [9.007, 10.452, 5.923], [6.878, 2.607, 14.388], [0.885, 4.656, 12.208], [7.765, 0.865, 9.664], [2.707, 4.304, 10.497], [3.49, 7.952, 6.384], [8.252, 4.894, 12.026], [1.603, 8.014, 14.459], [9.51, 0.491, 9.77], [9.452, 7.805, 15.23], [8.546, 9.016, 5.171], [8.886, 9.269, 11.656], [6.987, 0.029, 8.523], [0.841, 7.789, 7.027], [8.214, 6.169, 5.401], [1.482, 3.083, 5.797], [6.931, 6.507, 9.359], [10.056, 9.567, 10.604], [6.249, 7.796, 6.09], [5.566, 3.624, 7.045], [2.076, 5.194, 9.261], [7.212, 5.502, 13.127], [3.869, 8.863, 12.536], [2.477, 4.132, 6.565], [10.492, 2.224, 7.74], [2.09, 0.4, 14.146], [9.304, 6.107, 11.732], [4.936, 7.107, 10.944], [8.816, 1.229, 15.146], [5.664, 2.043, 7.358], [4.088, 3.887, 6.417], [4.992, 8.235, 8.417], [5.061, 7.735, 12.454], [6.736, 4.058, 5.997], [0.614, 5.644, 9.834], [9.41, 3.754, 5.814], [3.447, 0.325, 21.815], [0.873, 2.063, 18.466], [2.034, 5.582, 22.3], [2.034, 1.844, 16.617], [2.281, 4.042, 18.094], [8.655, 2.083, 23.779], [8.657, 9.079, 23.781], [2.295, 5.52, 20.146], [0.919, 0.332, 22.015], [6.17, 3.833, 22.015], [0.597, 9.083, 23.827], [8.704, 7.391, 19.717], [9.951, 0.331, 23.407], [9.966, 2.073, 19.954], [4.757, 0.647, 17.828], [2.035, 9.082, 22.3], [4.85, 5.488, 19.672], [8.656, 5.583, 23.782], [7.388, 0.225, 18.195], [8.884, 3.837, 19.66], [0.882, 6.223, 16.34], [4.808, 9.086, 19.324], [3.673, 5.24, 15.647], [10.032, 9.128, 20.15], [0.856, 5.69, 18.347], [6.347, 5.636, 18.231], [8.698, 7.326, 21.822], [3.405, 9.08, 23.773], [8.699, 0.327, 21.824], [0.596, 2.083, 23.828], [4.637, 7.014, 15.702], [4.817, 2.098, 19.937], [3.309, 3.503, 16.434], [6.171, 0.334, 22.014], [3.445, 3.829, 21.817], [0.917, 3.832, 22.012], [4.698, 7.332, 23.402], [10.181, 0.323, 18.145], [7.287, 9.083, 22.307], [2.033, 2.083, 22.299], [7.566, 9.083, 20.25], [5.844, 2.082, 23.828], [4.816, 7.064, 17.747], [6.272, 5.599, 15.982], [3.432, 2.717, 14.515], [4.698, 0.331, 23.4], [9.951, 3.831, 23.406], [6.223, 2.026, 18.482], [2.402, 9.073, 20.241], [0.92, 7.331, 22.014], [6.172, 7.333, 22.016], [3.619, 3.864, 19.706], [4.698, 3.832, 23.401], [5.845, 5.582, 23.829], [9.979, 5.578, 19.838], [3.711, 0.277, 19.659], [7.388, 3.771, 18.199], [7.285, 2.083, 22.306], [3.403, 2.08, 23.77], [3.405, 5.583, 23.772], [0.598, 5.581, 23.826], [9.95, 7.331, 23.406], [0.852, 9.088, 16.504], [8.773, 0.273, 19.759], [3.447, 7.328, 21.815], [7.47, 2.029, 20.136], [7.381, 7.352, 18.151], [8.696, 3.83, 21.824], [7.286, 5.583, 22.308], [5.845, 9.084, 23.828], [3.718, 7.31, 19.62], [2.187, 7.347, 18.374], [8.936, 3.569, 12.635], [10.298, 3.758, 18.074], [4.821, 3.501, 17.743], [8.971, 9.893, 16.377], [0.684, 2.733, 14.402], [2.485, 10.338, 16.168], [7.168, 0.706, 11.1], [4.0, 9.046, 16.152], [8.86, 4.969, 15.31], [10.108, 7.476, 18.221], [5.364, 4.282, 13.974], [7.49, 5.587, 20.088], [7.753, 6.559, 14.896], [1.942, 8.946, 12.732], [0.913, 9.986, 11.321], [6.462, 8.097, 15.739], [2.248, 0.051, 18.246], [9.203, 3.182, 14.534], [0.908, 8.997, 18.75], [4.78, 6.671, 13.659], [2.247, 2.107, 20.006], [5.838, 9.369, 17.36]]}, "structure_after_r2SCAN": {"cell_angstrom": [10.5, 10.5, 29.0], "elements": "O O O Si O O Si O O Si Si Si O O Si Si O Si O Si O Si Si Si O O Si O Si O O O Si Si O O Si O O Si O O Si O O O O O O O O O O Si O Si Si O O Si O O O O O O O O Si O O O O Hf Hf O O O O O O O O Hf Hf O O Hf O O O Hf O O O O Hf Hf O O O O Hf O Hf O O O Hf O Hf Hf O O O O O Hf Hf Hf O O O Hf Hf O O Hf O Hf O O O Hf O Hf O O O O Hf O Hf O O O O Ca O Zr O O O O Ca O Zr Zr O O O Zr Zr O O Zr", "tags": "0110111100111100010000100000110111010111101111010000110011100111100010102121122122212112121111111122221112222122121112211221221112222211211222111111111111111111111111", "positions_angstrom": [[9.99, 1.163, 5.368], [6.469, 8.129, 12.687], [6.02, 0.826, 15.736], [6.334, 0.602, 7.158], [10.115, 8.467, 9.372], [2.103, 2.129, 12.105], [1.967, 1.64, 13.67], [1.183, 7.19, 11.528], [8.33, 4.993, 7.861], [7.31, 4.896, 9.125], [1.532, 3.379, 11.275], [5.868, 7.65, 9.707], [6.528, 8.928, 10.427], [0.402, 2.695, 10.269], [10.016, 8.405, 7.749], [2.273, 7.023, 6.978], [2.165, 5.665, 6.08], [0.319, 7.12, 15.345], [5.89, 4.426, 8.444], [10.462, 2.546, 6.157], [2.137, 4.033, 8.15], [7.879, 7.685, 5.935], [6.987, 1.066, 14.481], [8.198, 4.75, 6.244], [9.816, 9.944, 7.248], [5.176, 10.099, 6.606], [4.969, 8.501, 6.828], [7.59, 0.715, 6.14], [7.141, 9.518, 11.918], [7.564, 4.33, 10.596], [8.616, 7.689, 7.372], [6.942, -0.141, 13.411], [9.919, 2.037, 9.219], [0.333, 5.879, 11.316], [2.608, 6.528, 8.503], [8.289, 2.308, 9.19], [9.007, 10.452, 5.923], [6.916, 2.575, 13.948], [0.873, 4.569, 12.154], [7.735, 0.831, 9.706], [2.698, 4.261, 10.488], [3.49, 7.952, 6.384], [8.227, 4.8, 12.017], [1.372, 7.471, 14.141], [9.466, 0.436, 9.78], [9.213, 7.381, 14.991], [8.546, 9.016, 5.171], [8.793, 9.232, 11.688], [6.987, 0.029, 8.523], [0.841, 7.789, 7.027], [8.214, 6.169, 5.401], [1.482, 3.083, 5.797], [6.961, 6.513, 9.338], [9.968, 9.493, 10.625], [6.249, 7.796, 6.09], [5.566, 3.624, 7.045], [2.072, 5.177, 9.258], [7.18, 5.352, 13.121], [3.837, 8.684, 12.476], [2.477, 4.132, 6.565], [10.492, 2.224, 7.74], [1.937, -0.006, 13.946], [9.264, 6.012, 11.664], [4.884, 6.963, 10.829], [8.562, 1.026, 15.047], [5.664, 2.043, 7.358], [4.088, 3.887, 6.417], [4.992, 8.235, 8.417], [4.991, 7.535, 12.366], [6.736, 4.058, 5.997], [0.542, 5.483, 9.73], [9.41, 3.754, 5.814], [2.892, -0.386, 21.472], [0.353, 1.333, 18.152], [1.48, 4.871, 21.957], [1.777, 1.294, 16.42], [1.868, 3.515, 17.769], [8.1, 1.372, 23.437], [8.102, 8.368, 23.438], [1.752, 4.864, 19.842], [0.365, -0.378, 21.672], [5.616, 3.123, 21.672], [0.043, 8.372, 23.484], [8.261, 6.662, 19.37], [9.396, -0.379, 23.064], [9.479, 1.369, 19.637], [4.219, -0.188, 17.436], [1.481, 8.371, 21.958], [4.324, 4.797, 19.363], [8.101, 4.873, 23.439], [6.891, -0.52, 17.759], [8.398, 3.112, 19.315], [0.544, 5.676, 16.009], [4.268, 8.407, 19.186], [3.123, 4.776, 15.215], [9.495, 8.439, 19.787], [0.388, 5.04, 18.011], [5.862, 4.859, 17.937], [8.144, 6.616, 21.48], [2.851, 8.369, 23.43], [8.144, -0.383, 21.481], [0.042, 1.372, 23.485], [4.174, 6.41, 15.414], [4.276, 1.426, 19.423], [2.881, 3.037, 16.09], [5.617, -0.376, 21.672], [2.891, 3.118, 21.474], [0.363, 3.121, 21.669], [4.144, 6.621, 23.059], [9.661, -0.365, 17.789], [6.732, 8.372, 21.965], [1.479, 1.372, 21.957], [6.998, 8.335, 19.832], [5.29, 1.372, 23.485], [4.448, 6.443, 17.506], [5.784, 5.078, 15.71], [3.384, 2.154, 14.329], [4.144, -0.38, 23.058], [9.396, 3.121, 23.063], [5.789, 1.375, 17.871], [1.848, 8.378, 19.921], [0.366, 6.62, 21.671], [5.617, 6.623, 21.674], [3.106, 3.182, 19.39], [4.144, 3.121, 23.058], [5.291, 4.871, 23.486], [9.469, 4.865, 19.472], [3.214, -0.345, 19.391], [6.959, 3.083, 17.811], [6.731, 1.372, 21.964], [2.849, 1.369, 23.428], [2.851, 4.872, 23.429], [0.044, 4.87, 23.484], [9.396, 6.62, 23.063], [0.68, 8.502, 16.252], [8.219, -0.438, 19.383], [2.893, 6.617, 21.472], [6.97, 1.302, 19.692], [7.09, 6.407, 17.719], [8.141, 3.12, 21.481], [6.731, 4.872, 21.966], [5.29, 8.374, 23.485], [3.195, 6.609, 19.361], [1.756, 6.676, 18.054], [9.013, 3.514, 12.581], [9.854, 3.043, 17.71], [4.414, 2.973, 17.339], [8.427, 9.424, 15.92], [0.678, 2.42, 14.29], [2.364, 9.852, 16.048], [7.14, 0.644, 11.143], [3.734, 8.366, 15.863], [8.574, 4.527, 15.445], [9.692, 6.792, 17.909], [5.206, 3.958, 13.64], [6.955, 4.839, 19.773], [7.515, 6.141, 15.047], [1.898, 8.677, 12.641], [0.848, 9.858, 11.315], [6.357, 7.778, 15.707], [1.755, -0.543, 18.014], [9.175, 2.928, 14.463], [0.429, 8.342, 18.417], [4.631, 6.369, 13.448], [1.727, 1.458, 19.7], [5.403, 8.513, 17.345]]}, "run_times": ["melt and quench of 2 cells with the learned potential PET-MAD, 64 runs (166 atoms): 1,982 to 6,646 s each on 4 vCPUs (AMD EPYC, Intel Xeon).", "r²SCAN relaxation, 126 runs (166 atoms): 110 to 870 s each on 16 vCPUs (AMD EPYC, Intel Xeon).", "HSE06 single point, 4 runs (166 atoms): 451 to 991 s each on 16 vCPUs (AMD EPYC, Intel Xeon)."]}